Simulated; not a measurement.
{"formula": "Nb2Sb2S7", "space_group": "Imm2", "property": "Bader charges", "method": {"name": "r²SCAN+rVV10, with Bader's analysis of the density", "program": "our DFT code", "known_error": "In our tests on over 100 crystals, our DFT code's and VASP's mean charges of an element differed by 0.01 e in the median, and by about 0.3 e at most, in perchlorates, where our DFT code's match a calculation with all the electrons."}, "notes": ["Sites are numbered by element in the order of the structure's list, and are given only where an element's atoms differ by 0.05 e or more.", "A Bader charge is not an oxidation state: in a salt it's usually smaller, and in an alloy it also counts how the atoms share the space.", "Our own script averages the atoms' charges, and gives any maximum of the density on a bond between two like atoms of a non-metal or metalloid to those atoms.", "The values leave out spin–orbit coupling."], "caution": "The crystal's structure or ground state is in some doubt; see the notes after the results.", "structure": {"cell": {"a": 3.491, "b": 13.279, "c": 12.044}, "sites": [["Nb", "2a", 0, 0, 0], ["Nb", "2b", 0, 0.5, 0.2544], ["Sb", "4d", 0, 0.201, 0.5267], ["S", "2a", 0, 0, 0.5938], ["S", "4d", 0, 0.1147, 0.8455], ["S", "4d", 0, 0.3078, 0.1728], ["S", "4d", 0, 0.39, 0.5839]], "relaxed_in": "r²SCAN+rVV10", "starting_structure": "a calculated one from the Alexandria database"}, "values": {"mean_charges_e": {"Nb": 1.8, "Sb": 1.14, "S": -0.84}, "charges_of_unlike_sites_e": {"S1": -0.94, "S2": -0.89, "S3": -0.7, "S4": -0.88}, "mean_basin_volumes_Å3": {"Nb": 12.7, "Sb": 27.2, "S": 24.3}}, "ground_state": {"method": "r²SCAN+rVV10", "program": "our DFT code", "energy_above_hull_meV_per_atom": 98, "magnetic_order": "none"}, "notes_on_the_results": {"notes": ["The basins leave out 11% of the cell, where the density is under 0.001 electrons per bohr³.", "The remaining notes are on the crystal's structure and ground state.", "In r²SCAN+rVV10, a gap as narrow as this crystal's is often half the real one, or less."]}, "run_times": {"this_property": ["Our DFT code, r²SCAN+rVV10 single point with Bader charges (11 atoms, 135 k-points): 57 s on 4 vCPUs (AMD EPYC)."]}}